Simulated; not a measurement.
{"formula": "BaSeF", "space_group": "C2/m", "property": "electric field gradients and quadrupole couplings", "method": {"name": "r²SCAN+rVV10", "program": "dft", "known_error": "In our tests on 74 crystals, 83 quadrupole couplings of various elements lay typically 10% from the measured ones, and within 25% four times in five, though small ones can be far off."}, "notes": ["The gradients are for atoms at rest. Vzz is the tensor's principal value of largest size. A coupling is the size of eQVzz/h, for the isotope's tabulated quadrupole moment Q (Stone, IAEA, INDC(NDS)-0833, 2021).", "The remaining notes are on the crystal's structure and ground state.", "The gap in r²SCAN+rVV10 is typically 20 to 30% too narrow, by our tests."], "structure": {"cell": {"a": 6.273, "b": 6.371, "c": 7.453, "beta": 103.78}, "sites": [["Ba", "4i", 0.2073, 0, 0.8008], ["Se", "4i", 0.348, 0, 0.3702], ["F", "4g", 0, 0.238, 0]], "relaxed_in": "r²SCAN+rVV10", "starting_structure": "a calculated one, made by putting other elements into a structure from the Materials Project or the Crystallography Open Database and relaxing it with the learned potential PET-OMat"}, "values": {"sites": {"Ba": {"Vzz_1e21_V_per_m2": 6.55, "asymmetry": 0.63, "Vzz_axis": "at 44° to its shortest bond (to F)", "isotope": "137Ba", "quadrupole_coupling_size_MHz": 37.4, "highest_NQR_line_MHz": 19.9}, "Se": {"Vzz_1e21_V_per_m2": 61.0, "asymmetry": 0.09}, "F": {"Vzz_1e21_V_per_m2": -0.53, "asymmetry": 0.03}}}, "ground_state": {"method": "r²SCAN+rVV10", "program": "dft", "energy_above_hull_meV_per_atom": 0, "magnetic_order": "none"}, "run_times": {"this_property": ["r²SCAN+rVV10 single point with electric field gradients (6 atoms, 300 k-points): 10 s on 4 vCPUs (AMD EPYC)."]}}